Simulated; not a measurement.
{"formula": "Hf3PdAl3Si2", "space_group": "P-62m", "property": "electric field gradients and quadrupole couplings", "method": {"name": "r²SCAN", "program": "our DFT code", "known_error": "In our tests on 74 crystals, 83 quadrupole couplings of various elements lay typically 10% from the measured ones, and within 25% four times in five, though small ones can be far off."}, "notes": ["The gradients are for atoms at rest. Vzz is the tensor's principal value of largest size. A coupling is the size of eQVzz/h, for the isotope's tabulated quadrupole moment Q (Stone, IAEA, INDC(NDS)-0833, 2021).", "Spin–orbit coupling is left out, which can move the gradients at and beside Hf. In our tests it moved some heavy elements' by next to nothing, and Bi's in Bi₂Se₃ by over half.", "The gradient at Pd is what is left of large parts that cancel. In our repeats of gradients over 0.3 × 10²¹ V/m² that passed our other checks, our DFT code's and VASP's sizes differed by over a quarter at 3 of 36 sites of Pd and 12 of 55 of Pt."], "caution": "Some of these results are doubtful; see the notes after them.", "structure": {"cell": {"a": 6.636, "c": 3.893}, "sites": [["Hf", "3f", 0.4247, 0, 0], ["Pd", "1a", 0, 0, 0], ["Al", "3g", 0.7541, 0, 0.5], ["Si", "2d", "1/3", "2/3", 0.5]], "relaxed_in": "r²SCAN", "starting_structure": "a calculated one from the Alexandria database"}, "values": {"sites": {"Hf": {"Vzz_1e21_V_per_m2": -6.6, "asymmetry": 0.12, "isotope": "177Hf", "quadrupole_coupling_size_MHz": 538, "highest_NQR_line_MHz": 115}, "Pd": {"Vzz_1e21_V_per_m2": -2.32, "asymmetry": 0.0, "isotope": "105Pd", "quadrupole_coupling_size_MHz": 37.1, "highest_NQR_line_MHz": 11.1}, "Al": {"Vzz_1e21_V_per_m2": -1.31, "asymmetry": 0.53, "Vzz_axis": "along c", "isotope": "27Al", "quadrupole_coupling_size_MHz": 4.66, "highest_NQR_line_MHz": 1.33}, "Si": {"Vzz_1e21_V_per_m2": -2.32, "asymmetry": 0.0}}}, "ground_state": {"method": "r²SCAN", "program": "our DFT code", "energy_above_hull_meV_per_atom": 93, "magnetic_order": "none"}, "notes_on_the_results": {"notes": ["By Löwdin's projections, Al's p orbital along the axis of Vzz holds 0.90 electrons, and the two across it 0.73 each on average. These counts move charge from anions to cations, so they compare only between sites with like neighbours, and to about 0.03 electron. In our tests an imbalance of under 0.2 electron followed the gradient poorly.", "At Hf, Pd and Si, a coarser mesh of k-points may change the gradient by up to a quarter, or by 0.04 × 10²¹ V/m² where it is small."]}, "run_times": {"this_property": ["Our DFT code, r²SCAN single point with electric field gradients (9 atoms, 3,087 k-points): 12 s on 16 vCPUs (AMD EPYC).", "Our DFT code, r²SCAN single point with electric field gradients (9 atoms, 1,600 k-points): 24 s on 4 vCPUs (AMD EPYC).", "Our DFT code, r²SCAN single point (9 atoms, 832 k-points): 38 s on 4 vCPUs (Intel Xeon).", "Together these used 7.3 vCPU-minutes."]}}